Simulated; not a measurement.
{"formula": "CeUSbN2", "space_group": "I4mm", "property": "band gap", "method": {"name": "HSE06, without phonons or spin–orbit coupling", "program": "dft", "known_error": "In our tests HSE06 left no gap in two magnets that are measured to have one of about 1 eV or more."}, "notes": ["The calculation keeps the crystal's symmetry, so it could miss a gap that needs orbitals or charges to order, or atoms to pair.", "The remaining notes are on the crystal's structure and ground state.", "r²SCAN leaves the 4f electron of trivalent Ce at the Fermi level, which can make an insulator a metal. A partly filled 4f shell has several states in r²SCAN, and a calculation can end in one that is up to 0.1 eV per atom above the lowest.", "A partly filled 5f shell has several states in r²SCAN, and a calculation can end in one that is up to 0.1 eV per atom above the lowest, with another gap and another ranking of the magnetic orders. In our tests, r²SCAN's volumes for metals with moments on uranium ran from 4% too small to 7% too large. In our tests against measurement, r²SCAN bound U₂N₃ too strongly, by 0.12 to 0.15 eV per atom, though it had UN's formation energy right.", "DFT can miss strong correlation in the 5f bands of uranium, so the real states at the Fermi level may be quite different.", "The ground state's two gaps alone don't show whether spin–orbit coupling has inverted the bands.", "r²SCAN can give a metal moments that are too large, or that the real one lacks, and can choose the wrong order."], "caution": "The crystal's structure or ground state is in some doubt; see the notes after the results.", "structure": {"cell": {"a": 3.907, "c": 12.713}, "sites": [["Ce", "2a", 0, 0, 0], ["U", "2a", 0, 0, 0.3192], ["Sb", "2a", 0, 0, 0.6597], ["N", "4b", 0, 0.5, 0.3993]], "relaxed_in": "r²SCAN", "starting_structure": "a calculated one from the Alexandria database"}, "values": {"band_gap_eV": 0.0}, "ground_state": {"method": "r²SCAN", "program": "dft", "energy_above_hull_meV_per_atom": 0, "band_gap_eV": 0.0, "band_gap_with_spin_orbit_eV": 0.1, "magnetic_order": "antiferromagnetic"}, "notes_on_the_results": {"notes": ["The valence and conduction bands overlap, by at least 0.68 eV.", "The remaining notes are on the crystal's structure and ground state.", "The ground state's moments on uranium are the spins alone, without the orbital moments that spin–orbit coupling brings. The real moments on uranium, and their order, may be quite different, and in many such metals they vanish.", "The ground state's bands, in r²SCAN, touch or overlap only slightly, and that functional can close a real gap."]}, "run_times": {"this_property": ["HSE06 single point with band energies (10 atoms, 147 k-points, bands at 7 k-points, spin-polarised): 14 min on 16 vCPUs (AMD EPYC).", "HSE06 single point with band energies (10 atoms, 147 k-points, bands at 7 k-points, spin-polarised): 7.7 min on 32 vCPUs (AMD EPYC).", "PBEsol+U single point, 8 runs (10 atoms, 16 k-points, spin-polarised): 8 to 34 s each on 4 vCPUs (AMD EPYC), summing to 1.9 min.", "PBEsol+U search for the lowest filling of the orbitals (10 atoms, 16 k-points, spin-polarised, light settings): 96 s on 4 vCPUs (AMD EPYC).", "Together these used 8.0 vCPU-hours."]}}